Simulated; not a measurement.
{"formula": "Lu2CI2", "space_group": "P-3m1", "property": "refractive index and optical absorption", "method": {"name": "r²SCAN with spin–orbit coupling, by independent particles, with the shift that would give HSE06's gap without the coupling, and without excitons, local fields or phonons", "program": "dft", "known_error": "In our tests it missed 15 measured gaps of compounds of Tl, Pb or Bi by 0.4 eV on average, mostly too low, and eight refractive indices were 4% too high."}, "notes": ["Each transition is smeared by 0.1 eV, which limits how well an onset is placed.", "Local fields would lower the index and the absorption most for light polarised perpendicular to its layers. In our tests on four layered semiconductors, that index less the one within the layers was 0.2 to 0.6 too high, so a large birefringence may be half the real one, and a small one many times too small or of the wrong sign.", "The onsets share the error of HSE06's gap. In our tests on 150 semiconductors to which it gave 1 to 4 eV, HSE06 missed the measured gap by 0.3 eV on average, and was up to about 1 eV too narrow in ionic ones.", "The remaining notes are on the crystal's structure and ground state.", "With spin–orbit coupling a gap in r²SCAN+rVV10 is usually too narrow, so it needn't be nearer the real one than the gap without."], "caution": "The crystal's structure or ground state is in some doubt; see the notes after the results.", "structure": {"cell": {"a": 3.76, "c": 10.296}, "sites": [["Lu", "2d", "1/3", "2/3", 0.1216], ["C", "1a", 0, 0, 0], ["I", "2d", "1/3", "2/3", 0.673]], "relaxed_in": "r²SCAN+rVV10", "starting_structure": "a calculated one from the Open Quantum Materials Database"}, "values": {"refractive_index_at_long_wavelengths": 2.79, "electronic_permittivity": 7.79, "refractive_index_at_589_nm": 3.02, "refractive_index_at_589_nm_by_polarisation": {"across c": 3.11, "along c": 2.93}, "birefringence_at_long_wavelengths": 0.276, "birefringence_at_589_nm": 0.179, "abbe_number": null, "onset_of_direct_absorption_at_1_per_μm_eV": 1.73, "onset_above_band_gap_eV": 0.95, "onset_of_direct_absorption_at_10_per_μm_eV": 1.77, "direct_absorption_at_589_nm_per_μm": 19, "efficiency_of_an_ideal_solar_cell_0.5_μm_thick_by_direct_absorption_percent": 9.4}, "ground_state": {"method": "r²SCAN+rVV10", "program": "dft", "energy_above_hull_meV_per_atom": 0, "magnetic_order": "none"}, "notes_on_the_results": {"notes": ["Every transition is moved up by 0.46 eV, which without the coupling would make the least direct gap 1.79 eV, as in HSE06. The coupling narrows r²SCAN's least direct gap by 0.06 eV, to 1.27 eV, which the shift makes 1.73 eV. It narrows r²SCAN's band gap by 0.28 eV, and the same change turns the 1.06 eV in HSE06 into 0.78 eV.", "Some polarisation reaches 1 per μm at 1.73 eV, and at 1.97 eV all of them do, a spread of 0.24 eV. By axis, it is first reached at 1.73 eV across c and 1.97 eV along c.", "Up to 9 eV, the mean ε₂, smoothed by 0.1 eV, has peaks of 5.2 at 2.0 eV, 5.5 at 3.1 eV and 10 at 6.7 eV.", "Light of 589 nm lies above the direct gap, so the index there is the real part of a complex one, which we haven't tested and which can change fast with the wavelength. The mean index doesn't rise from 656 nm to 486, where it is 3.27 and 2.72, so it has no Abbe number.", "Sunlight (AM1.5G) offers 55.8 mA/cm² above the band gap of 0.78 eV, of which a film 500 nm thick on a mirror, with no reflection at its front, absorbs 21.6 by direct transitions. With only the radiative loss of a perfect absorber with that gap, a film's efficiency would be 9.4%. With so indirect a gap a real film also absorbs with a phonon's help, as silicon does, and could be far more efficient.", "Without the coupling, by the same functional and shift, absorption would reach 1 per μm at 1.79 eV, which is 0.73 eV above its band gap of 1.06 eV; the spread between polarisations would be 0.19 eV; at 589 nm the absorption would be 20 per μm and the index 3.03; a film's efficiency would be 13.7%.", "The remaining notes are on the crystal's structure and ground state.", "At its size, the gap in r²SCAN+rVV10 is typically 20 to 40% too narrow, by our tests, and can be under half the real one."]}, "run_times": {"this_property": ["r²SCAN single point, 2 runs (5 atoms): 4 s (72 k-points) and 6 s (400 k-points) on 4 vCPUs (AMD EPYC).", "r²SCAN single point with band energies, 3 runs (5 atoms, 192 k-points): from 6 s (bands at 20 k-points) to 16 s (bands at 111 k-points) on 4 vCPUs, summing to 35 s.", "HSE06 single point with band energies (5 atoms, 144 k-points, bands at 2 k-points): 21 s on 16 vCPUs (AMD EPYC).", "r²SCAN+SOC single point with band energies (5 atoms, 144 k-points, with a search for the band edges over many further k-points): 8 s on 16 vCPUs (AMD EPYC).", "r²SCAN+SOC single point with independent-particle optics (5 atoms, 243 k-points, 15,552-point k-mesh for the optics, 156 bands): 8.8 min on 16 vCPUs (Intel Xeon).", "r²SCAN single point with independent-particle optics (5 atoms, 243 k-points, 15,552-point k-mesh for the optics, 78 bands): 34 s on 16 vCPUs (AMD EPYC).", "r²SCAN single point with independent-particle optics (5 atoms, 400 k-points, 78 bands, k·p interpolation between the k-points): 59 s on 4 vCPUs (Intel Xeon).", "Together these used 2.7 vCPU-hours."]}}